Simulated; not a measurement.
{"formula": "C11H10O2", "space_group": "P-1", "property": "effective masses", "method": {"name": "r²SCAN+rVV10 without spin–orbit coupling or phonons, as the bare bands' conductivity masses, averaged over each edge's carriers at 300 K", "program": "The DFT code and BoltzTraP2 26.3.1", "known_error": "We have no test on crystals of molecules or on bands as narrow as its electrons', whose masses depend strongly on the functional, and whose real carriers often hop as small polarons."}, "notes": ["A carrier's mass is the harmonic mean over directions.", "The distance to the next band is the least at one k-point, among the states within 0.1 eV of the edge.", "A density-of-states mass gives the effective density of states at 300 K, and can lie under the conductivity mass where a band isn't parabolic.", "Coordinates of k are in the reciprocal axes of the conventional cell.", "The remaining notes are on the crystal's structure and ground state.", "In a crystal of molecules, the gap in r²SCAN+rVV10 was typically 35 to 45% narrower than by G₀W₀ in our tests."], "values": {"electron_mass_mₑ": 13, "electron_masses_by_direction_mₑ": {"at 14° from the normal to the ac plane": 6.4, "at 5° from a": 22, "normal to the ab plane": 27}, "electron_density_of_states_mass_mₑ": 11, "effective_density_of_conduction_states_at_300_K_per_cm3": 8.6e+20, "conduction_bottom_at": "zone-boundary point k = (0, 0, 0.5)", "distance_to_the_next_conduction_band_eV": 0.0, "hole_mass_mₑ": 2.9, "hole_masses_by_direction_mₑ": {"at 3° from a": 1.3, "at 14° from the normal to the ab plane": 4.0, "normal to the ac plane": 40}, "hole_density_of_states_mass_mₑ": 3.9, "effective_density_of_valence_states_at_300_K_per_cm3": 1.9e+20, "valence_top_at": "Γ", "distance_to_the_next_valence_band_eV": 0.61}, "structure": {"cell": {"a": 6.716, "b": 7.186, "c": 9.749, "alpha": 96, "beta": 106.78, "gamma": 109.45}, "sites": [["C", "2i", 0.0046, 0.2368, 0.3994], ["C", "2i", 0.1012, 0.8698, 0.7592], ["C", "2i", 0.1058, 0.7609, 0.8687], ["C", "2i", 0.1967, 0.0825, 0.8], ["C", "2i", 0.205, 0.8625, 0.0155], ["C", "2i", 0.2937, 0.182, 0.9458], ["C", "2i", 0.2915, 0.8294, 0.2656], ["C", "2i", 0.3016, 0.0742, 0.0582], ["C", "2i", 0.3942, 0.0453, 0.3103], ["C", "2i", 0.4011, 0.1668, 0.2124], ["C", "2i", 0.4903, 0.6089, 0.7358], ["H", "2i", 0.029, 0.5969, 0.8413], ["H", "2i", 0.0795, 0.4, 0.4116], ["H", "2i", 0.1191, 0.796, 0.5448], ["H", "2i", 0.1363, 0.1856, 0.4559], ["H", "2i", 0.1918, 0.1687, 0.7148], ["H", "2i", 0.3635, 0.3461, 0.9753], ["H", "2i", 0.3486, 0.5491, 0.7744], ["H", "2i", 0.3915, 0.463, 0.222], ["H", "2i", 0.4282, 0.5659, 0.6163], ["H", "2i", 0.4694, 0.1096, 0.4274], ["O", "2i", 0.2027, 0.7453, 0.1167], ["O", "2i", 0.2749, 0.7105, 0.3463]], "relaxed_in": "r²SCAN+rVV10", "starting_structure": "a measured one from the Crystallography Open Database"}, "ground_state": {"method": "r²SCAN+rVV10", "program": "dft", "energy_above_hull_meV_per_atom": 159, "magnetic_order": "none"}, "notes_on_the_results": {"notes": ["The remaining notes are on the crystal's structure and ground state.", "Its volume ends 8% smaller than in the measured structure from which it began. The calculation leaves out thermal and zero-point expansion."]}, "run_times": {"this_property": ["r²SCAN+rVV10 single point with band energies, 4 runs (46 atoms, 24 k-points): from 17 s (bands at 71 k-points) to 56 s (bands at 300 k-points) on 16 vCPUs (Intel Xeon), summing to 2.4 min.", "BoltzTraP2, band interpolation and Boltzmann transport (46 atoms, 4 bands, 335 irreducible k-points): 3 s on 4 vCPUs (Intel Xeon).", "Together these used 39 vCPU-minutes."]}}